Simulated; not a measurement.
{"formula": "Pb8MnFe2F24", "space_group": "P2_1/c", "property": "relaxed structure and formation energy", "method": {"name": "r²SCAN+U (U = 1.7 eV on Mn and 2.5 eV on Fe)", "program": "dft", "known_error": "On oxides and halides with a U in our tests, it missed measured formation enthalpies by 0.03 eV per atom and volumes by 1% on average. Its competing phases and elements may have used any of our builds. Put on one zero, their energies agreed within 0.13 meV per atom in nine of ten, but about one magnetic run in fifty ended in another state."}, "notes": ["The values with spin–orbit coupling rest on a further run, with no atom moved and the spins started along c. All the others leave it out. In our tests on four compounds of Pb, formation energies lay 0.12 eV per atom below measured enthalpies on average without the coupling, and 0.03 below with it.", "The hull is built from a list of measured and predicted phases of these elements, in the same method. Most of those were relaxed by a learned potential and then loosely by DFT, which in a few left the potential's cell as it was.", "The energies of the metals with a U, and of O₂, F₂ and Cl₂, each have a shift that is fitted to measured formation enthalpies.", "In our tests on fluorides of Cr and Co, the method favoured the metal's higher valence by about 0.2 eV per metal atom, which bears on the energy above the hull.", "A label such as Pb1 counts that element's sites, in the structure's order.", "The formation energy is relative to fcc Pb, Mn's fitted energy, Fe's fitted energy and F₂'s fitted energy.", "Our list of phases has no other structure of this formula, so none was compared.", "In our tests on five chlorides and bromides, the gap in r²SCAN with a U was up to 1.5 eV too narrow. We have tested no fluoride, whose gap may be several eV too narrow.", "r²SCAN+U can choose the wrong magnetic order, or give one to a crystal that really has none."], "caution": "Some of these results are doubtful; see the notes after them.", "values": {"formation_energy_eV_per_atom": -2.646, "energy_above_hull_meV_per_atom": 0, "band_gap_eV": 1.78, "gap_is_direct": true, "least_direct_gap_eV": 1.78, "density_g_per_cm3": 7.35, "volume_Å3_per_atom": 14.71, "magnetic_order": "ferrimagnetic", "kind_of_order_is_decided_in_this_method": false, "net_moment_μB_per_formula_unit": 5.0, "formation_energy_with_spin_orbit_eV_per_atom": -2.559, "band_gap_with_spin_orbit_eV": 1.76, "dimensions_of_bonding": 3, "is_polar": false, "nearest_neighbours_Å": {"Fe–F": 1.92, "Mn–F": 2.07, "Pb–F": 2.32}, "neighbours": {"Pb1 and Pb3": "7 F at 2.39 to 2.82 Å [more F from 2.93 Å]", "Pb2": "6 F at 2.36 to 2.59 Å [1 more F at 2.96 Å]", "Pb4": "8 F at 2.32 to 2.87 Å [1 more F at 3.36 Å]", "Mn": "6 F (2 at 2.07, 2 at 2.09 and 2 at 2.13 Å) [MnF₆ octahedron, angles 86 to 94°]", "Fe": "6 F at 1.92 to 1.97 Å [FeF₆ octahedron, angles 86 to 100°]", "F1": "1 Fe at 1.95 Å and 1 Mn at 2.09 Å (Fe–F–Mn 154°)", "F2": "1 Fe at 1.97 Å, 1 Mn at 2.13 Å (Fe–F–Mn 148°) and 1 Pb at 2.82 Å", "F3, F4 and F11": "4 Pb at 2.36 to 2.61 Å", "F5 and F10": "1 Fe at 1.92 to 1.96 Å and 1 Pb at 2.47 to 2.53 Å (Fe–F–Pb 119 to 153°)", "F6": "1 Mn at 2.07 Å and 2 Pb at 2.45 and 2.87 Å", "F7 and F9": "1 Fe at 1.93 to 1.94 Å and 2 Pb at 2.53 to 2.81 Å", "F8": "3 Pb (1 at 2.32, 1 at 2.47 and 1 at 2.50 Å)", "F12": "4 Pb at 2.39 to 2.75 Å"}, "shortest_distances_of_other_pairs_Å": {"Pb–Mn": 3.82, "Pb–Fe": 3.84, "Pb–Pb": 3.9, "Mn–Fe": 3.94}, "lowest_mixture_of_other_formulas": [{"formula": "Pb3Fe2F12", "space_group": "P-1", "share_of_atoms": 0.486, "formation_energy_eV_per_atom": -2.625, "structure_is_from": "the Materials Project"}, {"formula": "PbF2", "space_group": "Fm-3m", "share_of_atoms": 0.429, "formation_energy_eV_per_atom": -2.571, "structure_is_from": "the Materials Project"}, {"formula": "MnF2", "space_group": "P4_2/mnm", "share_of_atoms": 0.086, "formation_energy_eV_per_atom": -2.953, "structure_is_from": "the Materials Project"}], "energy_above_that_mixture_meV_per_atom": -16}, "measured": ["Measured at an unlisted temperature: a = 9.438 Å, b = 5.625 Å, c = 20.181 Å and β = 105.00° (European Journal of Solid State Inorganic Chemistry 29, 183, 1992; COD 1000105). The relaxed volume is 0.5% smaller. In the measured cell, the relaxed fractional coordinates put every atom within 0.10 Å of its measured place.", "Measured: volume 14.78 Å³/atom (diffraction)."], "structure": {"cell": {"a": 9.394, "b": 5.63, "c": 20.142, "beta": 104.83}, "sites": [["Pb", "4e", 0.0969, -0.001, 0.8217], ["Pb", "4e", 0.1737, 0.0257, 0.6316], ["Pb", "4e", 0.3593, 0.5255, 0.7759], ["Pb", "4e", 0.439, 0.5029, 0.5878], ["Mn", "2a", 0, 0, 0], ["Fe", "4e", 0.2526, 0.5013, 0.9538], ["F", "4e", 0.1087, 0.6856, 0.9869], ["F", "4e", 0.1288, 0.2164, 0.9508], ["F", "4e", 0.1263, 0.7415, 0.2266], ["F", "4e", 0.1305, 0.246, 0.2282], ["F", "4e", 0.1355, 0.5708, 0.8603], ["F", "4e", 0.1402, 0.0577, 0.0959], ["F", "4e", 0.3427, 0.0713, 0.5491], ["F", "4e", 0.3564, 0.561, 0.321], ["F", "4e", 0.3687, 0.7125, 0.457], ["F", "4e", 0.3782, 0.1818, 0.4114], ["F", "4e", 0.3892, 0.2396, 0.6836], ["F", "4e", 0.3915, 0.7485, 0.1806]], "relaxed_in": "r²SCAN+U (U = 1.7 eV on Mn and 2.5 eV on Fe)", "before_relaxation": {"source": "a measured one from the Crystallography Open Database", "space_group": "P2_1/c", "cell": {"a": 9.438, "b": 5.625, "c": 20.181, "beta": 105}, "sites": [["Pb", "4e", 0.0988, 0.0024, 0.8213], ["Pb", "4e", 0.1734, 0.024, 0.6315], ["Pb", "4e", 0.3495, 0.5226, 0.7749], ["Pb", "4e", 0.4409, 0.5042, 0.5879], ["Mn", "2a", 0, 0, 0], ["Fe", "4e", 0.2501, 0.5025, 0.953], ["F", "4e", 0.1077, 0.6885, 0.9847], ["F", "4e", 0.1241, 0.2213, 0.9499], ["F", "4e", 0.1253, 0.742, 0.2255], ["F", "4e", 0.1307, 0.2452, 0.228], ["F", "4e", 0.1355, 0.5683, 0.8585], ["F", "4e", 0.1424, 0.0532, 0.0946], ["F", "4e", 0.3391, 0.0667, 0.5481], ["F", "4e", 0.358, 0.5572, 0.3201], ["F", "4e", 0.3649, 0.7164, 0.4554], ["F", "4e", 0.3734, 0.1812, 0.411], ["F", "4e", 0.3902, 0.2401, 0.6824], ["F", "4e", 0.3915, 0.7482, 0.18]]}}, "notes_on_the_results": {"notes": ["DFT reaches this structure both by itself and after a learned potential has taken the relaxation's first steps. No distortion of lower symmetry was looked for, except any that an order of spins or orbitals brings, so the crystal may be unstable against one.", "Through its 6 to 8 F, each Pb shares a face with 0 to 1 Pb, edges with 3 to 9 Pb, and corners with 2 to 4 Pb, 0 to 1 Mn and 0 to 4 Fe. Through its 6 F, Mn shares corners with 6 Pb and 4 Fe. Through its 6 F, Fe shares corners with 7 Pb and 2 Mn.", "The relaxed crystal is itself among the listed phases, one from the Materials Project, and the Materials Project or the COD lists a sample in its space group.", "The magnetic order is undecided, since the lowest states are too close to rank with confidence.", "Occupations of the d shells' natural orbitals, out of 1 for each spin, with U = 2.5 eV on Fe and 1.7 eV on Mn: Mn, majority 1.00 × 3, 0.98 × 2 and minority 0.08, 0.07, 0.03 × 2, 0.02; Fe, majority 1.00, 0.99 × 4 and minority 0.21, 0.20, 0.08 × 3.", "The band gap is direct, at the zone-boundary point k = (0.5, 0, 0). Both edges of the gap belong to the minority spin. The conduction bands are as low at Γ, to within 0.01 eV. Here k is in the reciprocal axes of the conventional cell."]}, "run_times": {"relaxation_and_ground_state": ["The learned potential PET-OMat, first guess at the structure, which DFT may not use (70 atoms): 20 s on 4 vCPUs (AMD EPYC).", "r²SCAN+U single point, 23 runs (spin-polarised): from 15 s (70 atoms, 12 k-points, light settings) to 2.2 min (140 atoms, 6 k-points, light settings) on 16 vCPUs, summing to 19 min.", "r²SCAN+U relaxation, 7 runs (70 atoms, spin-polarised): from 65 s (12 k-points, 7 steps) to 5.2 min (40 k-points, 2 steps) on 16 vCPUs, summing to 16 min.", "r²SCAN+U single point with band energies, 3 runs (70 atoms, spin-polarised): from 44 s (8 k-points, bands at 17 k-points) to 1.9 min (40 k-points, bands at 57 k-points) on 16 vCPUs (AMD EPYC), summing to 4.0 min.", "r²SCAN+U+SOC single point with band energies (70 atoms, 8 k-points, bands at 17 k-points): 2.1 min on 16 vCPUs (AMD EPYC).", "Together these used 11 vCPU-hours."]}}